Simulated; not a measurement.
{"formula": "KMnGa2(PO4)3·2H2O", "space_group": "C2/c", "property": "orbital make-up of the electronic states", "method": {"name": "r²SCAN+U (U = 1.7 eV on Mn), with Löwdin's projections of the states", "program": "our DFT code", "known_error": "In our tests on eleven compounds of Cr to Ni, VASP's U, which acts on other orbitals than our DFT code's, gave the d states 1 to 9 points more of the valence edge, in one made the lowest empty state another band's, and moved the d states' centre up by up to 0.4 eV and the anion's p down by up to 0.6 in the five where those were compared, while another choice of orbitals often changes a share by 10 to 60% of itself."}, "notes": ["Our DFT code projects the states on free atoms' orbitals, made orthogonal by Löwdin's method, and our own script averages over energy, so counts and shares are approximate.", "A shell's centre is the mean energy of the middle 80% of its filled states, over all its element's atoms, and its marks are the means around their 10% and 90% points. Its count includes its share of the bonds, so a formally empty shell has one too.", "What a shell has below the lowest energy that is counted, as in the 2s bands of N, O and F, is left out, so its count can be short.", "Energies are from the valence-band top, and states are counted down to −12 eV, or −17 for K 3p and Ga 4s. A shell may have gaps between its marks, so its centre is a mean and needn't be a level. Weight in a distant band can pull a mark far out, and the centre too.", "The U lowers the filled states of the shell that it acts on and raises the empty ones, so these figures depend on its size.", "The shares of the highest filled and the lowest empty state are means over any states that are degenerate with them. Those within 0.3 eV can differ, since a flatter band nearby can outweigh that state.", "The remaining notes are on the crystal's structure and ground state.", "In our tests on oxides of divalent Mn or Ni, the gap in r²SCAN with a U was mostly too narrow, by up to 1.8 eV.", "r²SCAN+U can choose the wrong magnetic order, or give one to a crystal that really has none."], "caution": "Some of these results are doubtful; see the notes after them.", "structure": {"cell": {"a": 13.552, "b": 10.124, "c": 8.869, "beta": 107.56}, "sites": [["K", "4e", 0, 0.1382, 0.25], ["Mn", "4e", 0, 0.7829, 0.25], ["Ga", "8f", 0.1693, 0.4264, 0.5683], ["H", "8f", 0.144, 0.2661, 0.0576], ["H", "8f", 0.1504, 0.1175, 0.0126], ["P", "4e", 0, 0.4966, 0.25], ["P", "8f", 0.2125, 0.1261, 0.6802], ["O", "8f", 0.0591, 0.4036, 0.3833], ["O", "8f", 0.0704, 0.4065, 0.6955], ["O", "8f", 0.1046, 0.0964, 0.6877], ["O", "8f", 0.1027, 0.1918, 1.0015], ["O", "8f", 0.204, 0.4081, 0.1607], ["O", "8f", 0.2299, 0.0432, 0.5447], ["O", "8f", 0.2341, 0.2732, 0.6591]], "relaxed_in": "r²SCAN+U (U = 1.7 eV on Mn)", "starting_structure": "a measured one from the Crystallography Open Database"}, "values": {"filled_shells": {"K 3p": {"electrons_per_atom": 6.0, "centre_eV": -12.49, "lower_mark_eV": -12.5, "upper_mark_eV": -12.4}, "Mn 3d": {"electrons_per_atom": 5.2, "centre_eV": -1.8, "lower_mark_eV": -4.6, "upper_mark_eV": -0.1}, "Ga 4s": {"electrons_per_atom": 0.5, "centre_eV": -8.71, "lower_mark_eV": -10.4, "upper_mark_eV": -5.0}, "Ga 4p": {"electrons_per_atom": 0.8, "centre_eV": -6.33, "lower_mark_eV": -9.0, "upper_mark_eV": -3.5}, "H 1s": {"electrons_per_atom": 0.4, "centre_eV": -7.91, "lower_mark_eV": -8.6, "upper_mark_eV": -5.2}, "P 3p": {"electrons_per_atom": 1.1, "centre_eV": -6.24, "lower_mark_eV": -7.9, "upper_mark_eV": -3.9}, "O 2p": {"electrons_per_atom": 5.0, "centre_eV": -4.14, "lower_mark_eV": -7.9, "upper_mark_eV": -1.8}}, "shares_within_0.3_eV_of_the_valence_band_top_percent": {"Mn 3d": 58, "O 2p": 36, "P 3p": 1, "the rest": 4}, "shares_within_0.3_eV_of_the_conduction_band_bottom_percent": {"Ga 4s": 23, "O 2p": 5, "H 1s": 5, "Ga 4p": 1, "the rest": 66}, "shares_of_the_highest_filled_state_percent": {"Mn 3d": 55, "O 2p": 40, "P 3p": 1, "the rest": 5}, "shares_of_the_lowest_empty_state_percent": {"Ga 4s": 22, "H 1s": 5, "O 2p": 3, "the rest": 70}, "other_spins_edge_below_the_valence_band_top_eV": 1.44, "other_spins_edge_above_the_conduction_band_bottom_eV": 0.11, "top_and_bottom_have_opposite_spins": false}, "ground_state": {"method": "r²SCAN+U", "program": "our DFT code", "energy_above_hull_meV_per_atom": 0, "magnetic_order": "ferromagnetic", "kind_of_order_is_decided_in_this_method": false}, "notes_on_the_results": {"notes": ["The highest energy at which K 3p holds most of the states is −12.41 eV, and the next band begins 1.55 eV above that.", "The rest of the states lies in shells that aren't named, such as most elements' outer s, or in no orbital, as between the atoms. At the conduction-band bottom it is so large that the named shells are a poor description. Most metals' empty p shells aren't projected on, so their neighbours' counts and shares take in part of that weight.", "The remaining notes are on the crystal's structure and ground state.", "The magnetic order is undecided, since the lowest states are too close to rank with confidence.", "The gap depends on the order: in r²SCAN+U and on the same k-points, another state, with opposed spins and no net moment, has a gap that is 0.07 eV wider."]}, "run_times": {"this_property": ["Our DFT code, r²SCAN+U single point with density of states (50 atoms, 48 k-points, 7×7×7 k-mesh for the density of states, spin-polarised): 12 min on 16 vCPUs (AMD EPYC)."]}}